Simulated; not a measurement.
{"series": "Ions by the loss of Cl from MOCl2, in the gas", "what_changes": "the central atom, M", "about": "These values are gathered from the members' own records, and the series may have further members that aren't given here. A pair of members is compared in the methods that have both. The methods disagree on it if two put it in opposite orders, each by more than any stated margin, and it's otherwise too close to tell if one is within that margin. Signs are counted likewise. A percentage is null where the mean size is within the margin. Agreement between methods doesn't show that they're right.", "quantities": [{"quantity": "the threshold at 0 K of dissociative attachment, with the electron on what is lost, in eV", "methods_and_checks": ["A threshold is the least energy that an electron has to bring for the parts at rest, with no barrier or resonance calculated, and a negative one means that the step gives out energy. Single points in PySCF, in a triple-zeta basis with diffuse functions (quadruple zeta for CCSD(T)), on ωB97X-D3(BJ) structures, with a shared spin–orbit shift and, unless the value is vertical, zero-point energy. A member may never have been made. Each ion has the lowest form that any start reached. Other isomers weren't searched for, and may lie lower. Thresholds of attachment aren't checked against measurements."], "members": [{"member": "e⁻ + TiOCl2 → TiOCl + Cl⁻", "note": "ωB97M-V is 0.43 eV from CCSD(T) for this value, so the main value is unsure.", "ωB97M-V": 0.82, "PBE0-D3(BJ)": 0.99, "r²SCAN-D4": 1.2, "B2GP-PLYP-D3(BJ)": 1.23, "CCSD(T)": 1.25}, {"member": "e⁻ + ZrOCl2 → ZrOCl + Cl⁻", "ωB97M-V": 1.54, "PBE0-D3(BJ)": 1.48, "r²SCAN-D4": 1.45, "B2GP-PLYP-D3(BJ)": 1.56, "CCSD(T)": 1.55}, {"member": "e⁻ + HfOCl2 → HfOCl + Cl⁻", "ωB97M-V": 1.45, "PBE0-D3(BJ)": 1.36, "r²SCAN-D4": 1.39, "B2GP-PLYP-D3(BJ)": 1.43, "CCSD(T)": 1.43}, {"member": "e⁻ + VOCl2 → VOCl + Cl⁻", "note": "ωB97M-V is 0.42 eV from CCSD(T) for this value, so the main value is unsure.", "ωB97M-V": 0.31, "PBE0-D3(BJ)": 0.49, "r²SCAN-D4": 0.96, "B2GP-PLYP-D3(BJ)": 0.76, "CCSD(T)": 0.73}, {"member": "e⁻ + NbOCl2 → NbOCl + Cl⁻", "ωB97M-V": 1.23, "PBE0-D3(BJ)": 1.26, "r²SCAN-D4": 1.33, "B2GP-PLYP-D3(BJ)": 1.39, "CCSD(T)": 1.38}, {"member": "e⁻ + TaOCl2 → TaOCl + Cl⁻", "note": "The methods disagree on the spin of TaOCl: the triplet is lower in PBE0-D3(BJ), by up to 0.03 eV. The relaxed TaOCl is taken as the singlet in every method. In ωB97M-V, TaOCl is a mixture of spins (⟨S²⟩ is 0.64, against 0.00 for a pure singlet), and no energy is corrected for that. Its own record has more doubts.", "ωB97M-V": 1.72, "PBE0-D3(BJ)": 1.8, "r²SCAN-D4": 1.84, "B2GP-PLYP-D3(BJ)": 1.86, "CCSD(T)": 1.77}, {"member": "e⁻ + CrOCl2 → CrOCl + Cl⁻", "note": "In the reference determinant of B2GP-PLYP-D3(BJ), CrOCl2 is a mixture of spins (⟨S²⟩ is 2.37, against 2.00 for a pure triplet), which makes B2GP-PLYP-D3(BJ) less sure. In the reference determinant of B2GP-PLYP-D3(BJ), CrOCl is a mixture of spins (⟨S²⟩ is 4.22, against 3.75 for a pure quartet), which makes B2GP-PLYP-D3(BJ) less sure.", "ωB97M-V": -0.04, "PBE0-D3(BJ)": 0.06, "r²SCAN-D4": 0.28, "B2GP-PLYP-D3(BJ)": 0.49, "CCSD(T)": 0.22}, {"member": "e⁻ + MoOCl2 → MoOCl + Cl⁻", "ωB97M-V": 0.82, "PBE0-D3(BJ)": 0.86, "r²SCAN-D4": 0.88, "B2GP-PLYP-D3(BJ)": 0.93, "CCSD(T)": 0.82}, {"member": "e⁻ + WOCl2 → WOCl + Cl⁻", "note": "The singlet of WOCl2 lies too close to its triplet to be sure of its spin.", "ωB97M-V": 1.1, "PBE0-D3(BJ)": 1.12, "r²SCAN-D4": 1.16, "B2GP-PLYP-D3(BJ)": 1.2, "CCSD(T)": 1.06}, {"member": "e⁻ + MnOCl2 → MnOCl + Cl⁻", "note": "CCSD(T) is unsure, since its triples move it by 0.84 eV for this value. In the reference determinant of CCSD(T), MnOCl2 is a mixture of spins (⟨S²⟩ is 4.33, against 3.75 for a pure quartet), which makes CCSD(T) and B2GP-PLYP-D3(BJ) less sure. Its own record has more doubts.", "ωB97M-V": -0.89, "PBE0-D3(BJ)": -0.69, "r²SCAN-D4": -0.02, "B2GP-PLYP-D3(BJ)": -1.22, "CCSD(T)": -0.59}, {"member": "e⁻ + ReOCl2 → ReOCl + Cl⁻", "ωB97M-V": 0.72, "PBE0-D3(BJ)": 0.81, "r²SCAN-D4": 0.85, "B2GP-PLYP-D3(BJ)": 0.88, "CCSD(T)": 0.73}, {"member": "e⁻ + FeOCl2 → FeOCl + Cl⁻", "note": "The double hybrid lies 0.82 eV outside the other functionals' range for this value. Either side may be wrong, as where one determinant describes a species badly. In the reference determinant of B2GP-PLYP-D3(BJ), FeOCl2 is a mixture of spins (⟨S²⟩ is 6.64, against 6.00 for a pure quintet), which makes B2GP-PLYP-D3(BJ) less sure. Its own record has more doubts.", "ωB97M-V": -1.4, "PBE0-D3(BJ)": -1.2, "r²SCAN-D4": -0.67, "B2GP-PLYP-D3(BJ)": -2.22, "CCSD(T)": -1.22}, {"member": "e⁻ + RuOCl2 → RuOCl + Cl⁻", "note": "The methods disagree on the spin of RuOCl2: the triplet is lower in r²SCAN-D4, by up to 0.03 eV. The relaxed RuOCl2 is taken as the singlet in every method. The methods disagree on the spin of RuOCl: the doublet is lower in ωB97M-V, by up to 0.06 eV. The relaxed RuOCl is taken as the quartet in every method. Its own record has more doubts.", "PBE0-D3(BJ)": -0.06, "r²SCAN-D4": 0.06, "B2GP-PLYP-D3(BJ)": 0.24}, {"member": "e⁻ + OsOCl2 → OsOCl + Cl⁻", "note": "The spin–orbit shift, which is only rough for a transition metal's ions, is 0.35 eV for this value.", "ωB97M-V": 0.13, "PBE0-D3(BJ)": 0.27, "r²SCAN-D4": 0.26, "B2GP-PLYP-D3(BJ)": 0.29, "CCSD(T)": 0.14}, {"member": "e⁻ + CoOCl2 → CoOCl + Cl⁻", "note": "The double hybrid lies 0.72 eV outside the other functionals' range for this value. Either side may be wrong, as where one determinant describes a species badly.", "ωB97M-V": -1.99, "PBE0-D3(BJ)": -1.76, "r²SCAN-D4": -1.14, "B2GP-PLYP-D3(BJ)": -2.71, "CCSD(T)": -1.67}, {"member": "e⁻ + RhOCl2 → RhOCl + Cl⁻", "ωB97M-V": -0.94, "PBE0-D3(BJ)": -0.65, "r²SCAN-D4": -0.36, "B2GP-PLYP-D3(BJ)": -0.53, "CCSD(T)": -0.64}, {"member": "e⁻ + IrOCl2 → IrOCl + Cl⁻", "note": "In the reference determinant of CCSD(T), IrOCl is a mixture of spins (⟨S²⟩ is 0.26, against 0.00 for a pure singlet), which makes CCSD(T) less sure.", "ωB97M-V": -0.61, "PBE0-D3(BJ)": -0.34, "r²SCAN-D4": -0.28, "B2GP-PLYP-D3(BJ)": -0.61, "CCSD(T)": -0.76}, {"member": "e⁻ + PtOCl2 → PtOCl + Cl⁻", "note": "The methods disagree on the spin of PtOCl2: the singlet is lower in B2GP-PLYP-D3(BJ), by up to 0.18 eV. The relaxed PtOCl2 is taken as the triplet in every method. The methods disagree on the spin of PtOCl: the quartet is lower in ωB97M-V, by up to 0.03 eV. The relaxed PtOCl is taken as the doublet in every method. Its own record has more doubts.", "ωB97M-V": -1.51, "PBE0-D3(BJ)": -1.3, "r²SCAN-D4": -1.24, "B2GP-PLYP-D3(BJ)": -1.32, "CCSD(T)": -1.56}, {"member": "e⁻ + BOCl2 → BOCl + Cl⁻", "ωB97M-V": -2.48, "PBE0-D3(BJ)": -2.22, "r²SCAN-D4": -2.2, "B2GP-PLYP-D3(BJ)": -2.57, "CCSD(T)": -2.56}, {"member": "e⁻ + AlOCl2 → AlOCl + Cl⁻", "ωB97M-V": -0.27, "PBE0-D3(BJ)": -0.15, "r²SCAN-D4": -0.2, "B2GP-PLYP-D3(BJ)": -0.4, "CCSD(T)": -0.35}, {"member": "e⁻ + COCl2 → ClCO + Cl⁻", "ωB97M-V": -0.29, "PBE0-D3(BJ)": -0.21, "r²SCAN-D4": -0.3, "B2GP-PLYP-D3(BJ)": -0.34, "CCSD(T)": -0.31}, {"member": "e⁻ + SiOCl2 → SiOCl + Cl⁻", "ωB97M-V": 0.76, "PBE0-D3(BJ)": 0.73, "r²SCAN-D4": 0.67, "B2GP-PLYP-D3(BJ)": 0.74, "CCSD(T)": 0.79}, {"member": "e⁻ + GeOCl2 → GeOCl + Cl⁻", "ωB97M-V": -0.31, "PBE0-D3(BJ)": -0.25, "r²SCAN-D4": -0.3, "B2GP-PLYP-D3(BJ)": 0.01, "CCSD(T)": -0.14}, {"member": "e⁻ + SnOCl2 → SnOCl + Cl⁻", "ωB97M-V": -0.86, "PBE0-D3(BJ)": -0.78, "r²SCAN-D4": -0.73, "B2GP-PLYP-D3(BJ)": -0.63, "CCSD(T)": -0.58}, {"member": "e⁻ + PbOCl2 → PbOCl + Cl⁻", "ωB97M-V": -2.03, "PBE0-D3(BJ)": -1.93, "r²SCAN-D4": -1.89, "B2GP-PLYP-D3(BJ)": -1.86, "CCSD(T)": -1.78}, {"member": "e⁻ + POCl2 → POCl + Cl⁻", "ωB97M-V": -2.02, "PBE0-D3(BJ)": -1.65, "r²SCAN-D4": -1.6, "B2GP-PLYP-D3(BJ)": -1.92, "CCSD(T)": -1.99}, {"member": "e⁻ + AsOCl2 → AsOCl + Cl⁻", "ωB97M-V": -2.33, "PBE0-D3(BJ)": -2.05, "r²SCAN-D4": -2.05, "B2GP-PLYP-D3(BJ)": -2.48, "CCSD(T)": -2.39}, {"member": "e⁻ + SbOCl2 → SbOCl + Cl⁻", "ωB97M-V": -1.76, "PBE0-D3(BJ)": -1.61, "r²SCAN-D4": -1.68, "B2GP-PLYP-D3(BJ)": -2.02, "CCSD(T)": -1.98}, {"member": "e⁻ + SOCl2 → SOCl + Cl⁻", "ωB97M-V": -1.42, "PBE0-D3(BJ)": -1.33, "r²SCAN-D4": -1.32, "B2GP-PLYP-D3(BJ)": -1.42, "CCSD(T)": -1.39}, {"member": "e⁻ + SeOCl2 → SeOCl + Cl⁻", "ωB97M-V": -1.44, "PBE0-D3(BJ)": -1.3, "r²SCAN-D4": -1.3, "B2GP-PLYP-D3(BJ)": -1.33, "CCSD(T)": -1.33}, {"member": "e⁻ + TeOCl2 → TeOCl + Cl⁻", "ωB97M-V": -1.0, "PBE0-D3(BJ)": -0.9, "r²SCAN-D4": -0.91, "B2GP-PLYP-D3(BJ)": -0.89, "CCSD(T)": -0.88}]}, {"quantity": "the threshold at 0 K of dissociative ionisation, in eV", "methods_and_checks": ["A threshold is the least energy that an electron has to bring for the parts at rest, with no barrier or resonance calculated, and a negative one means that the step gives out energy. Single points in PySCF, in a triple-zeta basis with diffuse functions (quadruple zeta for CCSD(T)), on ωB97X-D3(BJ) structures, with a shared spin–orbit shift and, unless the value is vertical, zero-point energy. A member may never have been made. Each ion has the lowest form that any start reached. Other isomers weren't searched for, and may lie lower. The check that follows covers only the members that are marked as within it. On 16 measured thresholds of dissociative ionisation (of halomethanes, three hydrides and three carbonyls), ωB97M-V is off by a mean of 0.25 eV (2.1%), which passes the limit of 3% that was set beforehand, as do its trends."], "members": [{"member": "e⁻ + TiOCl2 → TiOCl⁺ + Cl + 2 e⁻", "ωB97M-V": 12.58, "PBE0-D3(BJ)": 12.56, "r²SCAN-D4": 12.6, "B2GP-PLYP-D3(BJ)": 12.51, "CCSD(T)": 12.6}, {"member": "e⁻ + ZrOCl2 → ZrOCl⁺ + Cl + 2 e⁻", "ωB97M-V": 12.26, "PBE0-D3(BJ)": 12.2, "r²SCAN-D4": 12.23, "B2GP-PLYP-D3(BJ)": 12.22, "CCSD(T)": 12.23}, {"member": "e⁻ + HfOCl2 → HfOCl⁺ + Cl + 2 e⁻", "ωB97M-V": 12.67, "PBE0-D3(BJ)": 12.58, "r²SCAN-D4": 12.67, "B2GP-PLYP-D3(BJ)": 12.6, "CCSD(T)": 12.58}, {"member": "e⁻ + VOCl2 → VOCl⁺ + Cl + 2 e⁻", "note": "In r²SCAN-D4, VOCl⁺ slid away from the electronic state that it started in.", "ωB97M-V": 12.81, "PBE0-D3(BJ)": 12.85, "r²SCAN-D4": 12.96, "B2GP-PLYP-D3(BJ)": 12.82, "CCSD(T)": 12.91}, {"member": "e⁻ + NbOCl2 → NbOCl⁺ + Cl + 2 e⁻", "ωB97M-V": 12.71, "PBE0-D3(BJ)": 12.71, "r²SCAN-D4": 12.79, "B2GP-PLYP-D3(BJ)": 12.69, "CCSD(T)": 12.74}, {"member": "e⁻ + TaOCl2 → TaOCl⁺ + Cl + 2 e⁻", "ωB97M-V": 13.22, "PBE0-D3(BJ)": 13.15, "r²SCAN-D4": 13.23, "B2GP-PLYP-D3(BJ)": 13.12, "CCSD(T)": 13.14}, {"member": "e⁻ + CrOCl2 → CrOCl⁺ + Cl + 2 e⁻", "note": "The methods disagree on the spin of CrOCl⁺: the singlet is lower in B2GP-PLYP-D3(BJ), by up to 0.48 eV. The relaxed CrOCl⁺ is taken as the triplet in every method. In the reference determinant of B2GP-PLYP-D3(BJ), CrOCl2 is a mixture of spins (⟨S²⟩ is 2.37, against 2.00 for a pure triplet), which makes B2GP-PLYP-D3(BJ) less sure. Its own record has more doubts.", "ωB97M-V": 12.83, "PBE0-D3(BJ)": 12.86, "r²SCAN-D4": 13.01, "B2GP-PLYP-D3(BJ)": 13.14, "CCSD(T)": 12.9}, {"member": "e⁻ + MoOCl2 → MoOCl⁺ + Cl + 2 e⁻", "ωB97M-V": 12.66, "PBE0-D3(BJ)": 12.7, "r²SCAN-D4": 12.82, "B2GP-PLYP-D3(BJ)": 12.65, "CCSD(T)": 12.69}, {"member": "e⁻ + WOCl2 → WOCl⁺ + Cl + 2 e⁻", "note": "The singlet of WOCl2 lies too close to its triplet to be sure of its spin.", "ωB97M-V": 13.21, "PBE0-D3(BJ)": 13.17, "r²SCAN-D4": 13.2, "B2GP-PLYP-D3(BJ)": 13.11, "CCSD(T)": 13.1}, {"member": "e⁻ + MnOCl2 → MnOCl⁺ (rearranged) + Cl + 2 e⁻", "note": "MnOCl⁺ has 1 new O–Cl contact at a bonding distance (1.70 Å). So this value isn't comparable with an intact ion's. The methods disagree on the spin of MnOCl⁺: the quartet is lower in r²SCAN-D4, by up to 0.55 eV. The relaxed MnOCl⁺ is taken as the sextet in every method. CCSD(T) is unsure, since its triples move it by 0.90 eV for this value. Its own record has more doubts.", "ωB97M-V": 12.59, "PBE0-D3(BJ)": 12.79, "r²SCAN-D4": 13.71, "B2GP-PLYP-D3(BJ)": 12.17, "CCSD(T)": 12.91}, {"member": "e⁻ + ReOCl2 → ReOCl⁺ + Cl + 2 e⁻", "ωB97M-V": 13.4, "PBE0-D3(BJ)": 13.23, "r²SCAN-D4": 13.27, "B2GP-PLYP-D3(BJ)": 13.44, "CCSD(T)": 13.22}, {"member": "e⁻ + FeOCl2 → FeOCl⁺ + Cl + 2 e⁻", "note": "In the reference determinant of B2GP-PLYP-D3(BJ), FeOCl2 is a mixture of spins (⟨S²⟩ is 6.64, against 6.00 for a pure quintet), which makes B2GP-PLYP-D3(BJ) less sure. In the reference determinant of CCSD(T), FeOCl⁺ is a mixture of spins (⟨S²⟩ is 6.56, against 6.00 for a pure quintet), which makes CCSD(T) and B2GP-PLYP-D3(BJ) less sure.", "ωB97M-V": 12.69, "PBE0-D3(BJ)": 12.69, "r²SCAN-D4": 12.82, "B2GP-PLYP-D3(BJ)": 12.56, "CCSD(T)": 12.68}, {"member": "e⁻ + RuOCl2 → RuOCl⁺ + Cl + 2 e⁻", "note": "The methods disagree on the spin of RuOCl2: the triplet is lower in r²SCAN-D4, by up to 0.03 eV. The relaxed RuOCl2 is taken as the singlet in every method. In the reference determinant of CCSD(T), RuOCl2 is a mixture of spins (⟨S²⟩ is 0.45, against 0.00 for a pure singlet), which makes CCSD(T) less sure.", "ωB97M-V": 12.51, "PBE0-D3(BJ)": 12.68, "r²SCAN-D4": 12.97, "B2GP-PLYP-D3(BJ)": 12.55, "CCSD(T)": 12.54}, {"member": "e⁻ + OsOCl2 → OsOCl⁺ + Cl + 2 e⁻", "note": "The methods disagree on the spin of OsOCl⁺: the singlet is lower in B2GP-PLYP-D3(BJ), by up to 0.04 eV. The relaxed OsOCl⁺ is taken as the triplet in every method.", "ωB97M-V": 13.12, "PBE0-D3(BJ)": 13.07, "r²SCAN-D4": 12.99, "B2GP-PLYP-D3(BJ)": 13.18, "CCSD(T)": 13.05}, {"member": "e⁻ + CoOCl2 → CoOCl⁺ + Cl + 2 e⁻", "note": "The methods disagree on the spin of CoOCl⁺: the sextet is lower in B2GP-PLYP-D3(BJ), by up to 0.60 eV. The relaxed CoOCl⁺ is taken as the quartet in every method. The methods disagree on the spin of CoOCl⁺: the doublet is lower in B2GP-PLYP-D3(BJ), by up to 0.15 eV. The relaxed CoOCl⁺ is taken as the quartet in every method. Its own record has more doubts.", "ωB97M-V": 12.74, "PBE0-D3(BJ)": 12.78, "r²SCAN-D4": 12.98, "B2GP-PLYP-D3(BJ)": 13.0, "CCSD(T)": 12.79}, {"member": "e⁻ + RhOCl2 → RhOCl⁺ + Cl + 2 e⁻", "note": "The methods disagree on the spin of RhOCl⁺: the quartet is lower in r²SCAN-D4, by up to 0.08 eV. The relaxed RhOCl⁺ is taken as the doublet in every method. In the reference determinant of CCSD(T), RhOCl⁺ is a mixture of spins (⟨S²⟩ is 1.16, against 0.75 for a pure doublet), which makes CCSD(T) and B2GP-PLYP-D3(BJ) less sure.", "ωB97M-V": 12.68, "PBE0-D3(BJ)": 12.79, "r²SCAN-D4": 12.98, "B2GP-PLYP-D3(BJ)": 13.18, "CCSD(T)": 12.83}, {"member": "e⁻ + IrOCl2 → IrOCl⁺ + Cl + 2 e⁻", "note": "In the reference determinant of B2GP-PLYP-D3(BJ), IrOCl⁺ is a mixture of spins (⟨S²⟩ is 0.99, against 0.75 for a pure doublet), which makes B2GP-PLYP-D3(BJ) less sure.", "ωB97M-V": 13.05, "PBE0-D3(BJ)": 13.15, "r²SCAN-D4": 13.24, "B2GP-PLYP-D3(BJ)": 13.09, "CCSD(T)": 12.91}, {"member": "e⁻ + PtOCl2 → PtOCl⁺ + Cl + 2 e⁻", "note": "The methods disagree on the spin of PtOCl2: the singlet is lower in B2GP-PLYP-D3(BJ), by up to 0.18 eV. The relaxed PtOCl2 is taken as the triplet in every method.", "ωB97M-V": 12.61, "PBE0-D3(BJ)": 12.66, "r²SCAN-D4": 12.77, "B2GP-PLYP-D3(BJ)": 12.62, "CCSD(T)": 12.56}, {"member": "e⁻ + BOCl2 → BOCl⁺ + Cl + 2 e⁻", "ωB97M-V": 13.43, "PBE0-D3(BJ)": 13.54, "r²SCAN-D4": 13.55, "B2GP-PLYP-D3(BJ)": 13.39, "CCSD(T)": 13.46}, {"member": "e⁻ + AlOCl2 → AlOCl⁺ + Cl + 2 e⁻", "ωB97M-V": 13.16, "PBE0-D3(BJ)": 13.18, "r²SCAN-D4": 13.27, "B2GP-PLYP-D3(BJ)": 13.12, "CCSD(T)": 13.2}, {"member": "e⁻ + COCl2 → ClCO⁺ + Cl + 2 e⁻", "ωB97M-V": 11.59, "PBE0-D3(BJ)": 11.74, "r²SCAN-D4": 11.73, "B2GP-PLYP-D3(BJ)": 11.47, "CCSD(T)": 11.54}, {"member": "e⁻ + SiOCl2 → SiOCl⁺ + Cl + 2 e⁻", "ωB97M-V": 13.62, "PBE0-D3(BJ)": 13.68, "r²SCAN-D4": 13.66, "B2GP-PLYP-D3(BJ)": 13.5, "CCSD(T)": 13.56}, {"member": "e⁻ + GeOCl2 → GeOCl⁺ (rearranged) + Cl + 2 e⁻", "note": "GeOCl⁺ has 1 new O–Cl contact at a bonding distance (1.71 Å). So this value isn't comparable with an intact ion's.", "ωB97M-V": 12.45, "PBE0-D3(BJ)": 12.67, "r²SCAN-D4": 12.89, "B2GP-PLYP-D3(BJ)": 12.77, "CCSD(T)": 12.79}, {"member": "e⁻ + SnOCl2 → SnOCl⁺ (rearranged) + Cl + 2 e⁻", "note": "SnOCl⁺ has 1 new O–Cl contact at a bonding distance (1.70 Å). So this value isn't comparable with an intact ion's.", "ωB97M-V": 11.38, "PBE0-D3(BJ)": 11.48, "r²SCAN-D4": 11.7, "B2GP-PLYP-D3(BJ)": 11.53, "CCSD(T)": 11.59}, {"member": "e⁻ + PbOCl2 → PbOCl⁺ (rearranged) + Cl + 2 e⁻", "note": "PbOCl⁺ has 1 new O–Cl contact at a bonding distance (1.70 Å). So this value isn't comparable with an intact ion's.", "ωB97M-V": 9.89, "PBE0-D3(BJ)": 10.0, "r²SCAN-D4": 10.19, "B2GP-PLYP-D3(BJ)": 9.99, "CCSD(T)": 10.05}, {"member": "e⁻ + POCl2 → POCl⁺ + Cl + 2 e⁻", "ωB97M-V": 12.6, "PBE0-D3(BJ)": 12.76, "r²SCAN-D4": 12.74, "B2GP-PLYP-D3(BJ)": 12.56, "CCSD(T)": 12.57}, {"member": "e⁻ + AsOCl2 → AsOCl⁺ + Cl + 2 e⁻", "ωB97M-V": 11.91, "PBE0-D3(BJ)": 12.06, "r²SCAN-D4": 12.13, "B2GP-PLYP-D3(BJ)": 11.91, "CCSD(T)": 12.0}, {"member": "e⁻ + SbOCl2 → SbOCl⁺ + Cl + 2 e⁻", "ωB97M-V": 11.71, "PBE0-D3(BJ)": 11.74, "r²SCAN-D4": 11.77, "B2GP-PLYP-D3(BJ)": 11.62, "CCSD(T)": 11.66}, {"member": "e⁻ + SOCl2 → SOCl⁺ + Cl + 2 e⁻", "ωB97M-V": 11.67, "PBE0-D3(BJ)": 11.85, "r²SCAN-D4": 11.85, "B2GP-PLYP-D3(BJ)": 11.6, "CCSD(T)": 11.59}, {"member": "e⁻ + SeOCl2 → SeOCl⁺ + Cl + 2 e⁻", "ωB97M-V": 11.72, "PBE0-D3(BJ)": 11.85, "r²SCAN-D4": 11.84, "B2GP-PLYP-D3(BJ)": 11.59, "CCSD(T)": 11.6}, {"member": "e⁻ + TeOCl2 → TeOCl⁺ + Cl + 2 e⁻", "ωB97M-V": 11.8, "PBE0-D3(BJ)": 11.86, "r²SCAN-D4": 11.84, "B2GP-PLYP-D3(BJ)": 11.59, "CCSD(T)": 11.65}], "agreement": {"margin": 0.05, "all methods": {"on_each_member's_sign": {"agree": 31, "disagree": 0}, "on_each_pair's_order": {"agree": 349, "disagree": 56, "too_close_to_tell": 60}}, "PBE0-D3(BJ) against ωB97M-V": {"on_each_member's_sign": {"agree": 31, "disagree": 0}, "on_each_pair's_order": {"agree": 399, "disagree": 13, "too_close_to_tell": 53}, "mean_difference": 0.0568, "mean_absolute_difference_as_percent_of_the_mean_size": 0.7, "mean_absolute_difference_in_changes_between_members_as_percent_of_their_mean_size": 13.3}, "r²SCAN-D4 against ωB97M-V": {"on_each_member's_sign": {"agree": 31, "disagree": 0}, "on_each_pair's_order": {"agree": 377, "disagree": 32, "too_close_to_tell": 56}, "mean_difference": 0.165, "mean_absolute_difference_as_percent_of_the_mean_size": 1.5, "mean_absolute_difference_in_changes_between_members_as_percent_of_their_mean_size": 26.4}, "B2GP-PLYP-D3(BJ) against ωB97M-V": {"on_each_member's_sign": {"agree": 31, "disagree": 0}, "on_each_pair's_order": {"agree": 393, "disagree": 21, "too_close_to_tell": 51}, "mean_difference": 0.000645, "mean_absolute_difference_as_percent_of_the_mean_size": 0.9, "mean_absolute_difference_in_changes_between_members_as_percent_of_their_mean_size": 22.4}, "CCSD(T) against ωB97M-V": {"on_each_member's_sign": {"agree": 31, "disagree": 0}, "on_each_pair's_order": {"agree": 401, "disagree": 14, "too_close_to_tell": 50}, "mean_difference": 0.0119, "mean_absolute_difference_as_percent_of_the_mean_size": 0.8, "mean_absolute_difference_in_changes_between_members_as_percent_of_their_mean_size": 17.3}}}, {"quantity": "the threshold at 0 K of dissociative attachment, with the electron on what remains, in eV", "methods_and_checks": ["A threshold is the least energy that an electron has to bring for the parts at rest, with no barrier or resonance calculated, and a negative one means that the step gives out energy. Single points in PySCF, in a triple-zeta basis with diffuse functions (quadruple zeta for CCSD(T)), on ωB97X-D3(BJ) structures, with a shared spin–orbit shift and, unless the value is vertical, zero-point energy. A member may never have been made. Each ion has the lowest form that any start reached. Other isomers weren't searched for, and may lie lower. Thresholds of attachment aren't checked against measurements."], "members": [{"member": "e⁻ + TiOCl2 → TiOCl⁻ + Cl", "ωB97M-V": 2.98, "PBE0-D3(BJ)": 2.95, "r²SCAN-D4": 3.15, "B2GP-PLYP-D3(BJ)": 3.28, "CCSD(T)": 3.23}, {"member": "e⁻ + ZrOCl2 → ZrOCl⁻ + Cl", "note": "In ωB97M-V, ZrOCl⁻ is a mixture of spins (⟨S²⟩ is 0.15, against 0.00 for a pure singlet), and no energy is corrected for that.", "ωB97M-V": 3.57, "PBE0-D3(BJ)": 3.52, "r²SCAN-D4": 3.56, "B2GP-PLYP-D3(BJ)": 3.6, "CCSD(T)": 3.35}, {"member": "e⁻ + HfOCl2 → HfOCl⁻ + Cl", "ωB97M-V": 3.04, "PBE0-D3(BJ)": 3.09, "r²SCAN-D4": 3.33, "B2GP-PLYP-D3(BJ)": 3.03, "CCSD(T)": 2.82}, {"member": "e⁻ + VOCl2 → VOCl⁻ + Cl", "note": "CCSD(T) is unsure, since its triples move it by 0.62 eV for this value.", "ωB97M-V": 2.2, "PBE0-D3(BJ)": 2.18, "r²SCAN-D4": 2.56, "B2GP-PLYP-D3(BJ)": 2.62, "CCSD(T)": 2.5}, {"member": "e⁻ + NbOCl2 → NbOCl⁻ + Cl", "ωB97M-V": 3.18, "PBE0-D3(BJ)": 3.11, "r²SCAN-D4": 3.25, "B2GP-PLYP-D3(BJ)": 3.32, "CCSD(T)": 3.19}, {"member": "e⁻ + TaOCl2 → TaOCl⁻ + Cl", "ωB97M-V": 3.36, "PBE0-D3(BJ)": 3.49, "r²SCAN-D4": 3.58, "B2GP-PLYP-D3(BJ)": 3.47, "CCSD(T)": 3.3}, {"member": "e⁻ + CrOCl2 → CrOCl⁻ + Cl", "note": "CCSD(T) is unsure, since its triples move it by 0.78 eV for this value. In the reference determinant of B2GP-PLYP-D3(BJ), CrOCl2 is a mixture of spins (⟨S²⟩ is 2.37, against 2.00 for a pure triplet), which makes B2GP-PLYP-D3(BJ) less sure.", "ωB97M-V": 1.6, "PBE0-D3(BJ)": 1.66, "r²SCAN-D4": 2.02, "B2GP-PLYP-D3(BJ)": 1.81, "CCSD(T)": 1.94}, {"member": "e⁻ + MoOCl2 → MoOCl⁻ + Cl", "note": "The methods disagree on the spin of MoOCl⁻: the quintet is lower in PBE0-D3(BJ) and r²SCAN-D4, by up to 0.12 eV. The relaxed MoOCl⁻ is taken as the triplet in every method.", "ωB97M-V": 2.88, "PBE0-D3(BJ)": 3.08, "r²SCAN-D4": 3.19, "B2GP-PLYP-D3(BJ)": 2.99, "CCSD(T)": 2.84}, {"member": "e⁻ + WOCl2 → WOCl⁻ + Cl", "note": "The methods disagree on the spin of WOCl⁻: the singlet is lower in r²SCAN-D4, by up to 0.07 eV. The relaxed WOCl⁻ is taken as the triplet in every method. The singlet of WOCl2 lies too close to its triplet to be sure of its spin.", "ωB97M-V": 2.71, "PBE0-D3(BJ)": 2.99, "r²SCAN-D4": 3.23, "B2GP-PLYP-D3(BJ)": 2.85, "CCSD(T)": 2.68}, {"member": "e⁻ + MnOCl2 → MnOCl⁻ + Cl", "note": "The double hybrid lies 0.63 eV outside the other functionals' range for this value. Either side may be wrong, as where one determinant describes a species badly. In the reference determinant of CCSD(T), MnOCl2 is a mixture of spins (⟨S²⟩ is 4.33, against 3.75 for a pure quartet), which makes CCSD(T) and B2GP-PLYP-D3(BJ) less sure.", "ωB97M-V": 0.1, "PBE0-D3(BJ)": 0.26, "r²SCAN-D4": 0.84, "B2GP-PLYP-D3(BJ)": -0.53, "CCSD(T)": 0.19}, {"member": "e⁻ + ReOCl2 → ReOCl⁻ + Cl", "ωB97M-V": 2.17, "PBE0-D3(BJ)": 2.34, "r²SCAN-D4": 2.49, "B2GP-PLYP-D3(BJ)": 2.25, "CCSD(T)": 2.04}, {"member": "e⁻ + FeOCl2 → FeOCl⁻ + Cl", "note": "ωB97M-V is 0.43 eV from CCSD(T) for this value, so the main value is unsure. In the reference determinant of B2GP-PLYP-D3(BJ), FeOCl2 is a mixture of spins (⟨S²⟩ is 6.64, against 6.00 for a pure quintet), which makes B2GP-PLYP-D3(BJ) less sure.", "ωB97M-V": -0.56, "PBE0-D3(BJ)": -0.21, "r²SCAN-D4": 0.45, "B2GP-PLYP-D3(BJ)": -1.15, "CCSD(T)": -0.13}, {"member": "e⁻ + RuOCl2 → RuOCl⁻ + Cl", "note": "The methods disagree on the spin of RuOCl2: the triplet is lower in r²SCAN-D4, by up to 0.03 eV. The relaxed RuOCl2 is taken as the singlet in every method. CCSD(T) is unsure, since its triples move it by 0.66 eV for this value. Its own record has more doubts.", "ωB97M-V": 0.97, "PBE0-D3(BJ)": 1.02, "r²SCAN-D4": 1.29, "B2GP-PLYP-D3(BJ)": 1.37, "CCSD(T)": 1.11}, {"member": "e⁻ + OsOCl2 → OsOCl⁻ + Cl", "note": "In ωB97M-V, OsOCl⁻ is a mixture of spins (⟨S²⟩ is 0.23, against 0.00 for a pure singlet), and no energy is corrected for that.", "ωB97M-V": 1.43, "PBE0-D3(BJ)": 1.59, "r²SCAN-D4": 1.6, "B2GP-PLYP-D3(BJ)": 1.6, "CCSD(T)": 1.25}, {"member": "e⁻ + CoOCl2 → CoOCl⁻ + Cl", "note": "ωB97M-V is 0.41 eV from CCSD(T) for this value, so the main value is unsure.", "ωB97M-V": -1.35, "PBE0-D3(BJ)": -0.92, "r²SCAN-D4": -0.19, "B2GP-PLYP-D3(BJ)": -1.73, "CCSD(T)": -0.94}, {"member": "e⁻ + RhOCl2 → RhOCl⁻ + Cl", "ωB97M-V": -0.39, "PBE0-D3(BJ)": -0.04, "r²SCAN-D4": 0.43, "B2GP-PLYP-D3(BJ)": 0.12, "CCSD(T)": -0.05}, {"member": "e⁻ + IrOCl2 → IrOCl⁻ + Cl", "note": "The quartet of IrOCl⁻ lies too close to its doublet to be sure of its spin. In the reference determinant of B2GP-PLYP-D3(BJ), IrOCl⁻ is a mixture of spins (⟨S²⟩ is 1.02, against 0.75 for a pure doublet), which makes B2GP-PLYP-D3(BJ) less sure.", "ωB97M-V": 0.29, "PBE0-D3(BJ)": 0.52, "r²SCAN-D4": 0.69, "B2GP-PLYP-D3(BJ)": 0.47, "CCSD(T)": 0.17}, {"member": "e⁻ + PtOCl2 → PtOCl⁻ + Cl", "note": "The methods disagree on the spin of PtOCl2: the singlet is lower in B2GP-PLYP-D3(BJ), by up to 0.18 eV. The relaxed PtOCl2 is taken as the triplet in every method.", "ωB97M-V": -1.49, "PBE0-D3(BJ)": -1.26, "r²SCAN-D4": -1.05, "B2GP-PLYP-D3(BJ)": -1.57, "CCSD(T)": -1.56}, {"member": "e⁻ + BOCl2 → BOCl⁻ + Cl", "ωB97M-V": 1.0, "PBE0-D3(BJ)": 1.05, "r²SCAN-D4": 1.05, "B2GP-PLYP-D3(BJ)": 0.83, "CCSD(T)": 0.82}, {"member": "e⁻ + AlOCl2 → AlOCl⁻ + Cl", "ωB97M-V": 1.7, "PBE0-D3(BJ)": 1.59, "r²SCAN-D4": 1.57, "B2GP-PLYP-D3(BJ)": 1.48, "CCSD(T)": 1.51}, {"member": "e⁻ + COCl2 → ClCO⁻ (as loosely held pieces) + Cl", "note": "ClCO⁻ has 1 stretched or broken C–Cl bond (3.06 Å). Without the long bond, its pieces are CO (Hirshfeld charge -0.14) and Cl (Hirshfeld charge -0.86). So this value isn't comparable with an intact ion's.", "ωB97M-V": -0.15, "PBE0-D3(BJ)": 0.28, "r²SCAN-D4": 0.27, "B2GP-PLYP-D3(BJ)": -0.17, "CCSD(T)": -0.24}, {"member": "e⁻ + SiOCl2 → SiOCl⁻ + Cl", "ωB97M-V": 1.12, "PBE0-D3(BJ)": 1.24, "r²SCAN-D4": 1.33, "B2GP-PLYP-D3(BJ)": 1.17, "CCSD(T)": 1.14}, {"member": "e⁻ + GeOCl2 → GeOCl⁻ + Cl", "ωB97M-V": -0.25, "r²SCAN-D4": -0.05, "B2GP-PLYP-D3(BJ)": -0.2, "CCSD(T)": -0.19}, {"member": "e⁻ + SnOCl2 → SnOCl⁻ + Cl", "ωB97M-V": -0.44, "PBE0-D3(BJ)": -0.34, "r²SCAN-D4": -0.31, "B2GP-PLYP-D3(BJ)": -0.53, "CCSD(T)": -0.47}, {"member": "e⁻ + PbOCl2 → PbOCl⁻ + Cl", "ωB97M-V": -1.42, "PBE0-D3(BJ)": -1.3, "r²SCAN-D4": -1.29, "B2GP-PLYP-D3(BJ)": -1.63, "CCSD(T)": -1.52}, {"member": "e⁻ + POCl2 → POCl⁻ + Cl", "ωB97M-V": 0.28, "PBE0-D3(BJ)": 0.42, "r²SCAN-D4": 0.49, "B2GP-PLYP-D3(BJ)": 0.25, "CCSD(T)": 0.23}, {"member": "e⁻ + AsOCl2 → AsOCl⁻ + Cl", "ωB97M-V": -0.46, "PBE0-D3(BJ)": -0.31, "r²SCAN-D4": -0.26, "B2GP-PLYP-D3(BJ)": -0.64, "CCSD(T)": -0.51}, {"member": "e⁻ + SbOCl2 → SbOCl⁻ + Cl", "ωB97M-V": -0.15, "r²SCAN-D4": -0.1, "B2GP-PLYP-D3(BJ)": -0.37, "CCSD(T)": -0.31}, {"member": "e⁻ + SOCl2 → SOCl⁻ + Cl", "note": "The singlet of SOCl⁻ lies too close to its triplet to be sure of its spin.", "ωB97M-V": 0.36, "PBE0-D3(BJ)": 0.45, "r²SCAN-D4": 0.45, "B2GP-PLYP-D3(BJ)": 0.19, "CCSD(T)": 0.28}, {"member": "e⁻ + SeOCl2 → SeOCl⁻ + Cl", "note": "The singlet of SeOCl⁻ lies too close to its triplet to be sure of its spin.", "ωB97M-V": 0.03, "PBE0-D3(BJ)": 0.17, "r²SCAN-D4": 0.2, "B2GP-PLYP-D3(BJ)": -0.02, "CCSD(T)": 0.09}, {"member": "e⁻ + TeOCl2 → TeOCl⁻ + Cl", "note": "The methods disagree on the spin of TeOCl⁻: the triplet is lower in r²SCAN-D4, by up to 0.05 eV. The relaxed TeOCl⁻ is taken as the singlet in every method.", "ωB97M-V": 0.35, "PBE0-D3(BJ)": 0.5, "r²SCAN-D4": 0.61, "B2GP-PLYP-D3(BJ)": 0.38, "CCSD(T)": 0.4}]}]}